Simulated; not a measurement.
{"formula": "CuI", "space_group": "F-43m", "property": "sound speeds, the Debye temperature, and rough estimates of the thermal conductivity", "method": {"name": "Christoffel's equation for sound, starting from the crystal as relaxed in AM05", "program": "VASP 6.6.1", "run_in": "AM05", "by_quantity": ["Debye temperature, longitudinal speed of sound, transverse speed of sound: AM05, from the elastic constants"], "in_general": "The elastic constants, from strained cells in the ground state's own method, give the speeds and the Debye temperature. Cahill's model gives the conductivity of a glass, and Slack's formula a rough one for the crystal, with no scattering calculated and the anharmonicity guessed from Poisson's ratio. In our test on 51 measured crystals, with r²SCAN's elastic constants, Slack's was typically off by a factor of 2.6, either way. The ground state's own program gives the stresses. Our own scripts fit the elastic constants to them, and apply the published formulas."}, "structure": {"cell": {"a": 5.971}, "sites": [["Cu", "4a", 0, 0, 0], ["I", "4c", 0.25, 0.25, 0.25]], "relaxed_in": "AM05", "starting_structure": "a measured one from the Crystallography Open Database"}, "values": {"longitudinal_sound_speed_of_a_polycrystal_in_km/s": 3.39, "shear_sound_speed_of_a_polycrystal_in_km/s": 1.71, "Debye_mean_of_the_sound_speeds_in_km/s": 1.9, "highest_sound_speed_in_any_direction_in_km/s": 3.64, "lowest_sound_speed_in_any_direction_in_km/s": 1.3, "acoustic_impedance_of_a_polycrystal_in_MRayl": 20.2, "Debye_temperature_from_the_elastic_constants_in_K": 189, "least_lattice_thermal_conductivity_at_300_K_by_Cahill's_model_in_W/(m_K)": 0.41, "lattice_thermal_conductivity_at_300_K_by_Slack's_formula_in_W/(m_K)": 3.2}, "notes_on_the_results": {"notes": ["Sound, from the elastic constants by VASP's AM05: in a polycrystal 3.39 km/s lengthwise and 1.71 in shear, from a bulk modulus of 45.1 GPa, a shear modulus of 17.5 GPa and a density of 5.94 g/cm³. Its acoustic impedance is 20.2 MRayl.", "The three waves' speeds in km/s are 3.14, 2.06 and 2.06 along a. Over all directions they range from 1.30 to 3.64.", "Debye temperature: 189 K, from a mean speed of 1.90 km/s, which is over the single crystal's directions and weights the slowest waves most.", "Cahill's model gives 0.41 W/(m K) at 300 K for the conductivity that its lattice would have as a glass, which is roughly the least that it could have.", "Slack's formula gives 3.2 W/(m K) at 300 K, for 2 atoms in the primitive cell and a Grüneisen parameter of 1.96, which is only guessed from Poisson's ratio, 0.33. No scattering of phonons was calculated."]}, "run_times": {"this_calculation": ["The learned potential PET-OMat, finite-difference Hessian to precondition DFT's relaxation, 2 runs (2 atoms): 9 s each on 4 vCPUs (AMD EPYC).", "VASP, AM05 relaxation in a fixed cell for the elastic constants, 2 runs (2 atoms, 7×7×7 k-mesh): 18 s (2 steps) and 28 s (3 steps) on 16 vCPUs.", "Together these used 13 vCPU-minutes."]}}